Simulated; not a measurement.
{"formula": "Y3Te4", "space_group": "I4/mmm", "property": "electric field gradients and quadrupole couplings", "method": {"name": "r²SCAN+rVV10", "program": "dft", "known_error": "In our tests on 74 crystals, 83 quadrupole couplings of various elements lay typically 10% from the measured ones, and within 25% four times in five, though small ones can be far off."}, "notes": ["The gradients are for atoms at rest. Vzz is the tensor's principal value of largest size. A site's number counts its element's sites in the structure's order.", "Spin–orbit coupling is left out, which can move the gradients at and beside Te. In our tests it moved some heavy elements' by next to nothing, and Bi's in Bi₂Se₃ by over half."], "caution": "Some of these results are doubtful; see the notes after them.", "values": {"sites": {"Y1": {"Vzz_1e21_V_per_m2": -1.27, "asymmetry": 0.0}, "Y2": {"Vzz_1e21_V_per_m2": -2.51, "asymmetry": 0.0}, "Te1": {"Vzz_1e21_V_per_m2": -12.6, "asymmetry": 0.14, "Vzz_axis": "at right angles to c"}, "Te2": {"Vzz_1e21_V_per_m2": -4.93, "asymmetry": 0.0, "Vzz_axis": "along c (towards a neighbouring Y)"}}}, "structure": {"cell": {"a": 6.125, "c": 12.078}, "sites": [["Y", "2a", 0, 0, 0], ["Y", "4d", 0, 0.5, 0.25], ["Te", "4c", 0, 0.5, 0], ["Te", "4e", 0, 0, 0.2565]], "relaxed_in": "r²SCAN+rVV10", "starting_structure": "a calculated one from the Alexandria database"}, "ground_state": {"method": "r²SCAN+rVV10", "program": "dft", "energy_above_hull_meV_per_atom": 44, "magnetic_order": "none"}, "notes_on_the_results": {"notes": ["By Löwdin's projections, Te1's p orbital along the axis of Vzz holds 1.64 electrons, and the two across it 1.52 each on average; Te2's p orbital along the axis of Vzz holds 1.55 electrons, and the two across it 1.52 each on average. These counts move charge from anions to cations, so they compare only between sites with like neighbours, and to about 0.03 electron. In our tests an imbalance of under 0.2 electron followed the gradient poorly.", "At Y1 and Y2, a coarser mesh of k-points may change the gradient by up to a quarter, or by 0.04 × 10²¹ V/m² where it is small.", "The remaining notes are on the crystal's structure and ground state.", "The crystal lies 44 meV per atom above another structure of this formula, one built by analogy with a form of Y₃Te₂Se₂, in space group C2/m."]}, "run_times": {"this_property": ["r²SCAN+rVV10 single point with electric field gradients, 2 runs (7 atoms): 7 s (2,025 k-points) and 13 s (864 k-points) on 16 vCPUs.", "r²SCAN+rVV10 single point (7 atoms, 392 k-points): 16 s on 4 vCPUs (AMD EPYC).", "Together these used 6.4 vCPU-minutes."]}}